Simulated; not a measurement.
{"title": "A matched pair for the selective deposition of Ru: Ru(chd)(CO)₃, with Hacac as the inhibitor, on Ru(0001) and on SiOCH", "precursor": "Ru(chd)(CO)₃ [tricarbonyl(1,3-cyclohexadiene)ruthenium]", "inhibitor": "Hacac [acetylacetone (enol)]", "co-reactant": "H₂ [hydrogen]", "series": ["Selective deposition: each precursor, after Hacac [acetylacetone (enol)], on two surfaces. The first is bare Ru(0001), and the second is methylated amorphous SiO₂ (a model of SiOCH), with 2.8 Si–CH₃ and 1.4 OH per nm²", "Selective deposition: Ru(chd)(CO)₃ [tricarbonyl(1,3-cyclohexadiene)ruthenium], after each inhibitor, on two surfaces. The first is bare Ru(0001), and the second is methylated amorphous SiO₂ (a model of SiOCH), with 2.8 Si–CH₃ and 1.4 OH per nm²"], "method": "Plane-wave PAW DFT, on periodic slabs. Learned potentials quenched any glass and proposed the poses and paths, and r²SCAN+rVV10 refined the lowest, so it gives the structures, bond lengths and charges. The other functionals' energies are single points on those structures, with hybrids only where the slab has a gap. A lower pose or path may exist, and only a few sorts of first reaction were searched. On a layer those were up to three sorts at what is left of the surface, and one attack on the inhibitor.", "known_errors": "Such calculations failed our test of whether they predict a measured selectivity. A kinetic rule, which we fixed beforehand, turned their energies into a call of growth on one surface, on the other, or with no selectivity. It was right for 22 of 50 published cases (44%), where always saying “no selectivity” is right for 25. Of the 25 selective cases it got 6 and had 3 backwards, and it called 9 of the other 25 selective. Where all the functionals agreed it was right for 19 of 38. On 24 further cases it got 11, as does that same guess. This tests the slabs, the energies and that rule together, and says nothing of any one energy's accuracy. The simpler comparisons of rates that are given here weren't tested themselves, and neither they nor the methods' agreement should be read as a forecast of whether or where a film grows. Each surface is one small, ideal patch, which is taken to stay as it is. A rate is that of the most reactive site that was found, however scarce, so a face with few such sites can seem as reactive as one with many. Steps, grain boundaries, dirt, later reactions, the precursor's decomposition in the gas and the growth of nuclei are left out, so a ratio of first steps' rates isn't a film's selectivity. This method's transition states missed our check against measurements: r²SCAN+rVV10 put 18 of 19, mostly of small molecules on silicon and metals, lower against the gas than experiments do, and was off by 0.38 eV on average (76% of their mean size, or 3.7 decades in a rate at 250 °C), and rev-vdW-DF2 by 0.30 eV (59%). A second check judged r²SCAN+rVV10's mean errors by pass marks that we fixed beforehand. Its measurements are mostly of small molecules, and its desorptions mostly of weakly bound ones, near 200 K. The 55 free-energy barriers to desorption from metals were 22% off, mostly too high, which passes, but is no better than guessing one value for all (rev-vdW-DF2 was 30% off, mostly too low, and misses). Without Au and Ag r²SCAN+rVV10's error is 32%, which would miss. The 31 on bare oxides and graphite were 18% off, which passes (rev-vdW-DF2 was 29% off, and misses). The 20 prefactors of desorption were 1.5 decades off, mostly too high, which only just passes, but is no better than guessing one value for all. The 16 free-energy barriers to a first reaction on metals were 26% off, mostly too low, which misses (rev-vdW-DF2 was 26% off, mostly too low, and misses). The 14 free-energy barriers to a layer's decomposition on metals were 51% off, mostly too high, which misses, and is no better than guessing one value for all (rev-vdW-DF2 was 50% off, and misses). The worst was four times too high, in a perfect layer that left its fragments no free site, and 3 more layers gave no value. The 10 chances that a precursor reacts at a collision were 4.2 decades off, too high in 8, which misses, and is no better than guessing one value for all (rev-vdW-DF2 was 4.0 decades off, too high in 8, and misses). About half of those references are our estimates from the dose that saturates a face, whereas the calculation is for its best site. The 12 chances that H₂ or CH₄ reacts at a collision with a metal were 1.6 decades off, too high in 12, which passes (rev-vdW-DF2 was 1.0 decades off, too high in 10, and passes). The 43 full layers' densities were 27% off, which misses. On metals the outcome was right for 42 of 43 molecules that react on heating, and 18 of 27 that leave whole, which misses. Another 5 of its slowest cases hadn't ended. No rate was checked for a precursor of Mo, Ru or Hf, on a native oxide, or for any precursor on a layer. The SiOCH slab may not be in its lowest form. ", "definitions": "Energies are electronic ones, in eV, with no zero-point term. A binding energy, a top and a reaction energy count from the surface and the molecule apart, and are negative where they lie lower. A reaction's top is its highest saddle, or what stands in for one, and its products may lie higher still. Its barrier is that top above the whole molecule's bound state, as it's given. No barrier was searched between that state and the gas or a path's start, so the desorption barrier is taken as the binding's size. A reaction's values are those of the site where its path was followed, and its product may lie lower at another. A table of the fastest reaction's rates takes each method's own fastest at each temperature. But on a layer each reaction's way in from the gas was followed too, and gives the top where it's the harder step. A layer's loss counts from the intact layer, with any co-reactant apart. It's that of one of the better-held molecules, so a weaker one may go sooner, and the last ones later. A method that has no value for it is given r²SCAN+rVV10's in the fates. Those and the uptakes are a freshly dosed layer's, before any co-reactant. A star marks what is bound to the surface, and ·H a molecule or ligand that has taken up a hydrogen.", "rates": {"about": "Rates are by transition-state theory, from each named method's energies on r²SCAN+rVV10's structures, with a value for each temperature. The spread is the range of the methods' logarithms. rev-vdW-DF2 and optB88-vdW are close kin, so their agreement shows little. Gases are ideal, with their translation, rigid rotation, symmetry number and spin. Calculated vibrations are r²SCAN+rVV10's harmonic ones, of the whole molecule and of the surface's light atoms that it engages. A small imaginary one counts as real, and any under 50 cm⁻¹ is raised to that. Estimated vibrations come from a rule of ours, which turns a gas's rigid motions into soft vibrations and is fitted to calculated ones, so their prefactors are only typical ones. On 919 calculated states, most of them outside that fit, it misses the free energy's thermal part by 12% on average (about 13-fold in a rate at 280 °C), and by far more with bulky ligands, so it's shifted to match a like calculated state where there is one. For a bulky precursor that is bonded or reacting on an insulator's layer, that shift instead comes from fits of ours to how tightly its structure is held, made on about 4,000 calculated states. With each face left out in turn, they miss those states' thermal part by 5% on average (about threefold in a rate at 250 °C). They're less sure in the most crowded states, and at a top that is no saddle. On a conductor's layer the same fits are used, and are less sure, since they were made on insulators. They're corrected there by half of their mean miss on the clean face, for that precursor or else for others. Every site is taken to cover 0.2 nm², to match the calculated one, to ignore its neighbours and to trap each molecule that strikes it while it's empty. Desorption follows from that by detailed balance. “At once” marks a constant over kT/h, about 10¹³ s⁻¹, where this theory fails and no spread is given. A reaction's rate is how fast an unreacted site is converted for good, if that were its only reaction. A product can fall back until its by-product leaves, or until a further step uses it up, which is assumed to take a second. Only the time that a site spends unreacted is counted, so a rate can exceed that step's. A layer's group that leaves as a molecule counts as lost only once it's in the gas. An H atom that splits off an arriving molecule on a metal is assumed not to return. The rate includes the wait for a molecule, so it can't exceed the collisions, and methods that all reach that limit may still differ on the barrier. Tunnelling, other conformers and a weakly bound molecule's free gliding are left out, so the spread isn't the whole error. These are single steps on an ideal face, and not rates of growth.", "celsius": [150, 250, 350], "pressures_Pa": {"precursor": 10, "inhibitor": 100, "co-reactant": 100}}, "surfaces": {"Ru(0001)": {"is": "bare Ru(0001)", "work_function_eV": {"r²SCAN+rVV10": 5.15}}, "SiOCH": {"is": "methylated amorphous SiO₂ (a model of SiOCH), with 2.8 Si–CH₃ and 1.4 OH per nm²", "note": "This is one patch of 1.5 nm² of one glass, whose sites differ from each other and from other patches'. It has strained small rings, and hollows about 5 Å deep. Its methyls are all on top, where a real low-k film also has them inside, and often pores.", "slab's_band_edges_from_the_vacuum_eV": {"r²SCAN+rVV10": {"highest_filled": -7.73, "lowest_empty": -1.43}, "HSE06-D3(BJ)": {"highest_filled": -8.57, "lowest_empty": -1.24}}}}, "precursor_on_the_clean_surfaces": {"Ru(0001)": {"cell": "1.01 nm², 64 atoms before the gas, 3×3 k-points and 540 eV", "whole_molecule": {"held_by": "9 bonds between its C and the face's Ru, 3 bonds between its O and the face's Ru and 3 bonds between its Ru and the face's Ru", "shortest_distances_Å": {"its C to the face's Ru": 2.13, "its O to the face's Ru": 2.13, "its Ru to the face's Ru": 2.76}, "its_most_stretched_bond": "C–O, by 9%", "bader_charge_of_the_bound_molecule_e": -1.49, "binding_energy_eV": {"r²SCAN+rVV10": -4.23, "rev-vdW-DF2": -3.58, "optB88-vdW": -3.28, "spread": "0.95 eV (22%)"}, "vibrations": "calculated", "desorption": {"log10_prefactor_per_second_at_250_C": 20.9, "log10_rate_constant_per_second": {"r²SCAN+rVV10": [-29.4, -19.8, -13.3], "rev-vdW-DF2": [-21.7, -13.5, -8.0], "optB88-vdW": [-18.2, -10.7, -5.6], "spread": [11.2, 9.1, 7.7]}}}, "fastest_reaction_by_r²SCAN+rVV10_at_250_C": {"equation": "Ru(chd)(CO)₃ → Ru(chd)(CO)₂* + CO*", "doubts": ["Some of these results are doubtful; see the notes after them."], "sort": "scission of its Ru–CO bond", "lengths_at_its_top_Å": {"Ru–C, parting": 2.95}, "bader_charge_of_the_gas's_atoms_at_its_end_e": -1.12, "barrier_eV": {"r²SCAN+rVV10": 0.16, "rev-vdW-DF2": 0.14, "optB88-vdW": 0.06, "spread": "0.10 eV (62%)"}, "reaction_energy_eV": {"r²SCAN+rVV10": -4.79, "rev-vdW-DF2": -4.15, "optB88-vdW": -3.99, "spread": "0.80 eV (17%)"}, "vibrations": "calculated", "log10_prefactor_per_second_at_250_C": 13.0, "notes_on_the_results": {"doubts": ["Its reaction energy is that of a lower form of the product, to which no way was calculated."]}}, "log10_rate_of_the_fastest_reaction_per_site_per_second": {"r²SCAN+rVV10": [4.2, 4.1, 4.1], "rev-vdW-DF2": [4.2, 4.1, 4.1], "optB88-vdW": [4.2, 4.2, 4.1], "spread": [0.0, 0.1, 0.0]}, "other_reactions": [{"equation": "Ru(chd)(CO)₃ → C₉H₇O₃Ru* + H*, by C–H scission", "doubts": ["Some of these results are doubtful; see the notes after them."], "r²SCAN+rVV10": {"reaction_energy_eV": -3.67}, "notes_on_the_results": {"doubts": ["Another proposed path, which might be lower, came to nothing in DFT."]}}]}, "SiOCH": {"cell": "1.45 nm², 109 atoms before the gas, 1×1 k-points and 540 eV", "whole_molecule": {"held_by": "1 hydrogen bond between its O and the face's H", "shortest_distances_Å": {"its O to the face's H": 2.04}, "bader_charge_of_the_bound_molecule_e": 0.01, "binding_energy_eV": {"r²SCAN+rVV10": -0.68, "rev-vdW-DF2": -0.6, "optB88-vdW": -0.85, "HSE06-D3(BJ)": -0.74, "ωB97M-V": -0.7, "spread": "0.25 eV (37%)"}, "vibrations": "calculated", "desorption": {"log10_prefactor_per_second_at_250_C": 18.3, "log10_rate_constant_per_second": {"r²SCAN+rVV10": [11.5, 12.8, "at once"], "rev-vdW-DF2": [12.5, "at once", "at once"], "optB88-vdW": [9.5, 11.2, 12.3], "HSE06-D3(BJ)": [10.8, 12.2, "at once"], "ωB97M-V": [11.3, 12.7, "at once"], "spread": [3.0, null, null]}}}, "fastest_reaction_by_r²SCAN+rVV10_at_250_C": {"equation": "Ru(chd)(CO)₃ → Ru(chd)(CO)₂* + CO", "sort": "loss of its CO to the gas", "lengths_at_its_top_Å": {"Ru–C, parting": 2.53, "Ru–O, forming": 2.67}, "barrier_eV": {"r²SCAN+rVV10": 1.61, "rev-vdW-DF2": 1.54, "optB88-vdW": 1.51, "HSE06-D3(BJ)": 1.67, "ωB97M-V": 1.59, "spread": "0.16 eV (10%)"}, "reaction_energy_with_the_by_product_in_the_gas_eV": {"r²SCAN+rVV10": 1.0, "rev-vdW-DF2": 1.07, "optB88-vdW": 0.81, "HSE06-D3(BJ)": 0.91, "ωB97M-V": 0.68, "spread": "0.39 eV (39%)"}, "desorption_barrier_of_the_by_product_eV": {"r²SCAN+rVV10": 0.33, "rev-vdW-DF2": 0.33, "optB88-vdW": 0.4, "HSE06-D3(BJ)": 0.37, "ωB97M-V": 0.32, "spread": "0.08 eV (24%)"}, "vibrations": "calculated and estimated", "log10_prefactor_per_second_at_250_C": 12.9}, "log10_rate_of_the_fastest_reaction_per_site_per_second": {"r²SCAN+rVV10": [-11.4, -10.9, -9.4], "rev-vdW-DF2": [-13.4, -11.2, -9.6], "optB88-vdW": [-9.1, -8.5, -7.3], "HSE06-D3(BJ)": [-12.3, -10.9, -9.4], "ωB97M-V": [-11.3, -10.6, -9.1], "spread": [4.3, 2.7, 2.3]}, "other_reactions": [{"equation": "O–H* + Ru(chd)(CO)₃ → O–Ru(CO)₃(chd·H)*", "r²SCAN+rVV10": {"reaction_energy_eV": -0.48}, "notes_on_the_results": {"doubts": ["At 250 °C its product mostly falls back."]}}]}}, "inhibitor_on_the_clean_surfaces": {"Ru(0001)": {"cell": "1.01 nm², 64 atoms before the gas, 3×3 k-points and 540 eV", "whole_molecule": {"held_by": "4 bonds between its C and the face's Ru, 2 bonds between its O and the face's Ru and 1 bond between its H and the face's Ru", "shortest_distances_Å": {"its C to the face's Ru": 2.18, "its O to the face's Ru": 2.11, "its H to the face's Ru": 1.83}, "its_most_stretched_bond": "C–H, by 9%", "bader_charge_of_the_bound_molecule_e": -0.6, "binding_energy_eV": {"r²SCAN+rVV10": -2.17, "rev-vdW-DF2": -1.67, "optB88-vdW": -1.52, "spread": "0.65 eV (30%)"}, "vibrations": "calculated", "desorption": {"log10_prefactor_per_second_at_250_C": 20.0, "log10_rate_constant_per_second": {"r²SCAN+rVV10": [-6.1, -1.1, 2.3], "rev-vdW-DF2": [-0.2, 3.7, 6.3], "optB88-vdW": [1.5, 5.1, 7.5], "spread": [7.6, 6.2, 5.2]}}}, "fastest_reaction_by_r²SCAN+rVV10_at_250_C": {"equation": "Hacac → C₅H₇O₂* + H*, by C–H scission", "doubts": ["Some of these results are doubtful; see the notes after them."], "sort": "scission of one of its C–H bonds", "lengths_at_its_top_Å": {"C–H, parting": 1.39}, "bader_charge_of_the_gas's_atoms_at_its_end_e": -1.01, "barrier_eV": {"r²SCAN+rVV10": 0.03, "rev-vdW-DF2": 0.03, "optB88-vdW": 0.06, "spread": "0.03 eV"}, "reaction_energy_eV": {"r²SCAN+rVV10": -3.0, "rev-vdW-DF2": -2.44, "optB88-vdW": -2.28, "spread": "0.72 eV (24%)"}, "vibrations": "calculated", "notes_on_the_results": {"doubts": ["Its reaction energy is that of a lower form of the product, to which no way was calculated."]}}, "log10_rate_of_the_fastest_reaction_per_site_per_second": {"r²SCAN+rVV10": [5.4, 5.4, 5.3], "rev-vdW-DF2": [5.4, 5.4, 5.3], "optB88-vdW": [5.4, 5.4, 5.3], "spread": [0.0, 0.0, 0.0]}, "other_reactions": [{"equation": "Hacac → acac* + H*, by O–H scission", "doubts": ["Some of these results are doubtful; see the notes after them."], "r²SCAN+rVV10": {"reaction_energy_eV": -2.68}, "notes_on_the_results": {"doubts": ["Its reaction energy is that of a lower form of the product, to which no way was calculated."]}}]}, "SiOCH": {"cell": "1.45 nm², 109 atoms before the gas, 1×1 k-points and 540 eV", "whole_molecule": {"held_by": "1 hydrogen bond between its O and the face's H", "shortest_distances_Å": {"its O to the face's H": 1.67}, "bader_charge_of_the_bound_molecule_e": 0.04, "binding_energy_eV": {"r²SCAN+rVV10": -0.84, "rev-vdW-DF2": -0.79, "optB88-vdW": -1.01, "HSE06-D3(BJ)": -0.89, "ωB97M-V": -0.87, "spread": "0.22 eV (26%)"}, "vibrations": "calculated", "desorption": {"log10_prefactor_per_second_at_250_C": 17.5, "log10_rate_constant_per_second": {"r²SCAN+rVV10": [8.8, 10.5, 11.6], "rev-vdW-DF2": [9.4, 11.0, 12.0], "optB88-vdW": [6.8, 8.9, 10.3], "HSE06-D3(BJ)": [8.2, 10.0, 11.2], "ωB97M-V": [8.5, 10.2, 11.4], "spread": [2.6, 2.1, 1.7]}}}, "fastest_reaction_by_r²SCAN+rVV10_at_250_C": {"equation": "OH* + Hacac → acac* + H₂O", "doubts": ["Its top is the highest structure on the lowest way through all that DFT's search calculated, and may be no true saddle.", "Some of these results are doubtful; see the notes after them."], "sort": "condensation of its O–H with the face's O–H group", "lengths_at_its_top_Å": {"O–H, parting": 2.33, "Si–O, parting": 2.37, "H–O, forming": 0.98, "Si–O, forming": 1.65}, "barrier_eV": {"r²SCAN+rVV10": 1.14, "rev-vdW-DF2": 1.24, "optB88-vdW": 1.19, "HSE06-D3(BJ)": 1.22, "ωB97M-V": 1.07, "spread": "0.17 eV (15%)"}, "reaction_energy_with_the_by_product_in_the_gas_eV": {"r²SCAN+rVV10": 0.31, "rev-vdW-DF2": 0.36, "optB88-vdW": 0.1, "HSE06-D3(BJ)": 0.22, "ωB97M-V": 0.09, "spread": "0.27 eV (87%)"}, "the_same_with_the_product_settled_to_a_lower_form_which_the_rates_do_not_use_eV": {"r²SCAN+rVV10": 0.0, "rev-vdW-DF2": 0.05, "optB88-vdW": -0.13, "HSE06-D3(BJ)": -0.03, "ωB97M-V": -0.12, "spread": "0.18 eV"}, "desorption_barrier_of_the_by_product_eV": {"r²SCAN+rVV10": 0.28, "rev-vdW-DF2": 0.21, "optB88-vdW": 0.26, "HSE06-D3(BJ)": 0.23, "ωB97M-V": 0.26, "spread": "0.07 eV (25%)"}, "vibrations": "calculated", "log10_prefactor_per_second_at_250_C": 11.7, "notes_on_the_results": {"doubts": ["An approximate top stands in for its transition state, so its rate is rough."]}}, "log10_rate_of_the_fastest_reaction_per_site_per_second": {"r²SCAN+rVV10": [-5.6, -4.7, -4.0], "rev-vdW-DF2": [-7.5, -6.2, -5.3], "optB88-vdW": [-4.3, -3.6, -3.1], "HSE06-D3(BJ)": [-6.1, -5.0, -4.3], "ωB97M-V": [-4.4, -3.7, -3.2], "spread": [3.2, 2.6, 2.2]}, "other_reactions": [{"equation": "Hacac → acac* + H*, by O–H scission, opening one of the face's Si–O bonds", "r²SCAN+rVV10": {"reaction_energy_eV": -1.02}, "notes_on_the_results": {"doubts": ["A path with a saddle 0.10 eV lower was passed over, for its poorer product or its other stages."]}}]}}, "inhibitor_layers": {"Ru(0001)": {"form": "a layer of C₅H₇O₂ from Hacac, held by C–Ru and O–Ru bonds (Hacac → C₅H₇O₂* + ½ H₂)", "molecules_in_the_cell": 4, "molecules_per_nm2": 2.5, "height_Å": 4.5, "bonds_to_the_face": {"C–Ru": {"for_each_molecule": 3.0, "mean_Å": 2.25}, "O–Ru": {"for_each_molecule": 1.8, "mean_Å": 2.17}}, "share_of_the_face_hidden_from_above": 0.89, "widest_opening_from_above_Å": 1.5, "widest_opening_with_one_missing_Å": 3.9, "energy_of_adding_the_first_eV": {"r²SCAN+rVV10": -2.35, "rev-vdW-DF2": -1.91, "optB88-vdW": -1.8, "spread": "0.55 eV (23%)"}}, "SiOCH": {"form": "a layer of C₅H₇O₂ from Hacac, held by O–Si bonds, in place of some of the face's OH (Hacac + OH* → C₅H₇O₂* + H₂O)", "doubts": ["Some of these results are doubtful; see the notes after them."], "molecules_in_the_cell": 1, "molecules_per_nm2": 0.7, "height_Å": 2.1, "bonds_to_the_face": {"O–Si": {"for_each_molecule": 2.0, "mean_Å": 1.8}}, "share_of_the_face_hidden_from_above": 0.25, "widest_opening_from_above_Å": 8.6, "face's_protons_left_in_the_cell": {"O–H": 1}, "energy_of_adding_the_first_eV": {"r²SCAN+rVV10": 0.0, "rev-vdW-DF2": 0.04, "optB88-vdW": -0.14, "HSE06-D3(BJ)": -0.03, "ωB97M-V": -0.12, "spread": "0.18 eV"}, "notes_on_the_results": {"doubts": ["By r²SCAN+rVV10 this form wouldn't be taken up in 100 s at 100 Pa and then stay for a second, between 100 and 300 °C, so the layer may not form.", "The layer that we call full hides 25% of the face, not counting the face's own groups, and has an opening 8.6 Å wide. Molecules in another form might fill that."]}}}, "precursor_on_a_full_layer": {"Ru(0001)": {"cell": "1.57 nm², with 156 atoms in the slab and its layer, 2×2 k-points and a cutoff of 540 eV", "whole_molecule": {"held_by": "no bond or hydrogen bond, going by distances", "shortest_distances_Å": {"its H to an inhibitor's C": 2.53}, "height_of_its_Ru_above_the_undisturbed_layer's_highest_heavy_atom_Å": 0.7, "bader_charge_of_the_bound_molecule_e": -0.02, "binding_energy_eV": {"r²SCAN+rVV10": -0.79, "rev-vdW-DF2": -0.67, "optB88-vdW": -0.91, "spread": "0.24 eV (30%)"}, "vibrations": "estimated", "desorption": {"log10_prefactor_per_second_at_250_C": 18.1, "log10_rate_constant_per_second": {"r²SCAN+rVV10": [10.0, 11.5, 12.6], "rev-vdW-DF2": [11.4, 12.7, "at once"], "optB88-vdW": [8.6, 10.4, 11.6], "spread": [2.8, 2.3, null]}}}, "fastest_reaction_by_r²SCAN+rVV10_at_250_C": {"equation": "Ru(chd)(CO)₃ → C₉H₇O₃Ru* + H*, by C–H scission", "doubts": ["Some of these results are doubtful; see the notes after them."], "sort": "scission of one of its C–H bonds", "lengths_at_its_top_Å": {"C–H, parting": 1.63}, "barrier_eV": {"r²SCAN+rVV10": 1.6, "rev-vdW-DF2": 1.47, "optB88-vdW": 1.37, "spread": "0.23 eV (14%)"}, "top_eV": {"r²SCAN+rVV10": 0.81, "rev-vdW-DF2": 0.8, "optB88-vdW": 0.47, "spread": "0.34 eV (42%)"}, "reaction_energy_eV": {"r²SCAN+rVV10": 0.39, "rev-vdW-DF2": 0.44, "optB88-vdW": 0.1, "spread": "0.34 eV (87%)"}, "vibrations": "estimated", "log10_prefactor_per_second_at_250_C": 12.1, "notes_on_the_results": {"doubts": ["By r²SCAN+rVV10 at 250 °C its H could return within a second, so its rate holds only if that H is carried off.", "The search moved inhibitors by up to 4.6 Å across the face, and the energies include that. No barrier to those moves was calculated, so the layer may block more than this shows."]}}, "log10_rate_of_the_fastest_reaction_per_site_per_second": {"r²SCAN+rVV10": [-10.6, -9.0, -7.8], "rev-vdW-DF2": [-10.6, -9.0, -7.8], "optB88-vdW": [-6.6, -5.7, -5.1], "spread": [4.0, 3.3, 2.7]}, "other_reactions": [{"equation": "[C₅H₇O₂]* + Ru(chd)(CO)₃ → [C₅H₇O₂]Ru(chd)(CO)₂* + CO, where the inhibitor's group is in square brackets", "doubts": ["Some of these results are doubtful; see the notes after them."], "r²SCAN+rVV10": {"top_eV": 1.12, "reaction_energy_with_the_by_product_in_the_gas_eV": 0.82}, "notes_on_the_results": {"doubts": ["Its saddle wasn't followed down to the reactants and the products."]}}]}, "SiOCH": "It wasn't calculated, since this layer isn't shown to stay at any of these temperatures, by any of the methods."}, "precursor_on_a_layer_with_one_molecule_missing": {"Ru(0001)": {"cell": "1.57 nm², with 142 atoms in the slab and its layer, 2×2 k-points and a cutoff of 540 eV", "not_searched": ["The products of scission of its Ru–CO bond didn't keep their bonds as DFT relaxed them."], "whole_molecule": {"held_by": "bonding of its C to the face's Ru, bonding of its Ru to the face's Ru, bonding of its O to the face's Ru and hydrogen bonding of its O to an inhibitor's H", "shortest_distances_Å": {"its C to the face's Ru": 1.99}, "height_of_its_Ru_above_the_undisturbed_layer's_highest_heavy_atom_Å": -0.4, "bader_charge_of_the_bound_molecule_e": -1.65, "binding_energy_eV": {"r²SCAN+rVV10": -3.2, "rev-vdW-DF2": -2.61, "optB88-vdW": -2.48, "spread": "0.72 eV (23%)"}, "vibrations": "estimated", "desorption": {"log10_prefactor_per_second_at_250_C": 21.7, "log10_rate_constant_per_second": {"r²SCAN+rVV10": [-15.5, -8.4, -3.6], "rev-vdW-DF2": [-8.4, -2.7, 1.2], "optB88-vdW": [-6.9, -1.4, 2.3], "spread": [8.6, 7.0, 5.9]}}}, "fastest_reaction_by_r²SCAN+rVV10_at_250_C": {"equation": "Ru(chd)(CO)₃ → C₉H₇O₃Ru* + H*, by C–H scission", "doubts": ["Some of these results are doubtful; see the notes after them."], "sort": "scission of one of its C–H bonds", "lengths_at_its_top_Å": {"C–H, parting": 1.46}, "barrier_eV": {"r²SCAN+rVV10": 1.34, "rev-vdW-DF2": 1.19, "optB88-vdW": 1.14, "spread": "0.20 eV (15%)"}, "top_eV": {"r²SCAN+rVV10": -1.86, "rev-vdW-DF2": -1.41, "optB88-vdW": -1.34, "spread": "0.52 eV (28%)"}, "reaction_energy_eV": {"r²SCAN+rVV10": -2.62, "rev-vdW-DF2": -2.1, "optB88-vdW": -2.04, "spread": "0.58 eV (22%)"}, "vibrations": "estimated", "log10_prefactor_per_second_at_250_C": 14.6, "notes_on_the_results": {"doubts": ["By r²SCAN+rVV10 at 250 °C its H could return within a second, so its rate holds only if that H is carried off."]}}, "log10_rate_of_the_fastest_reaction_per_site_per_second": {"r²SCAN+rVV10": [0.4, 3.1, 4.1], "rev-vdW-DF2": [2.2, 4.0, 4.1], "optB88-vdW": [2.8, 4.1, 4.1], "spread": [2.4, 1.0, 0.0]}, "other_reactions": [{"equation": "[C₅H₇O₂]* + Ru(chd)(CO)₃ → [C₅H₇O₂]Ru(chd)(CO)₂* + CO, where the inhibitor's group is in square brackets", "doubts": ["Some of these results are doubtful; see the notes after them."], "r²SCAN+rVV10": {"reaction_energy_with_the_by_product_in_the_gas_eV": 0.64}, "notes_on_the_results": {"doubts": ["At 250 °C its product mostly falls back.", "Its saddle wasn't followed down to the reactants and the products."]}}]}, "SiOCH": "It wasn't calculated, since this layer isn't shown to stay at any of these temperatures, by any of the methods."}, "comparison": {"about": "These are calculated steps on ideal slabs, and no forecast of whether or where a film grows, even where the methods agree. A rule that we built on such steps called 22 of 50 published cases of selective deposition rightly (44%), where always saying “no selectivity” gets 25. What follows comes from the same states as the rates above. The precursor's uptake is how often an empty site gains it for at least a second. Where the bound molecule stays that long, every collision is assumed to count, less any that a calculated saddle before that state turns back. Otherwise it's the collisions times the chance of its likeliest reaction that leaves its central atom there. It has a range where a product can fall back or carry that atom off, or where the whole molecule, if it ignored its neighbours, would fill most sites but leaves within a second, as the further step that uses that state up takes a second or no time. Where r²SCAN+rVV10 has a by-product leave within that second, its calculated exit is the further step, and gives no range. By our own criterion the inhibitor stays where a lone molecule takes the layer's form within 100 s at 100 Pa, and then can't return to the gas within a second. A form that loses an H to a metal, or an acidic one to a bare metallic nitride's N or a metal's adsorbed O (whose hop to the metal is assumed), stays instead unless it's over 0.2 eV uphill in free energy, with that H adsorbed or gone as H₂ at 0.1 Pa, and always where we lack the H's energy. The layer is then taken to be complete, unless heat removes one of its molecules, or takes one over the top of a scission on a metal (other than a β hydrogen's), within a second, which may only thin it, and the precursor then has no rate. Nor has it where a form that wouldn't last crosses such a top, or loses one of two fragments other than H, sooner than it returns to the gas. Otherwise, where no form stays the surface is taken to be clean, though a few molecules may still break there, and where only another form does, whose layer wasn't calculated, the precursor has no rate. A layer is full by our own cut-off on what a further molecule gains, and a missing molecule's site is as it was before the inhibitor came. Further bonds, cross-links and reactions of a molecule's leftover ligands are left out, and only a few sorts of loss were searched. A form that has given off a by-product is assumed not to return, though on a hydroxylated oxide it might, by taking a neighbouring OH's proton.", "the_inhibitor's_fate": {"Ru(0001)": {"note": "These leave out its decomposition, which has no calculated rate.", "r²SCAN+rVV10": ["stays unless it decomposes", "stays unless it decomposes", "stays unless it decomposes"], "rev-vdW-DF2": ["stays unless it decomposes", "stays unless it decomposes", "stays but may not fill its layer"], "optB88-vdW": ["stays unless it decomposes", "stays unless it decomposes", "stays but may not fill its layer"]}, "SiOCH": {"r²SCAN+rVV10": ["reacts too slowly to stay", "reacts too slowly to stay", "reacts too slowly to stay"], "rev-vdW-DF2": ["reacts too slowly to stay", "reacts too slowly to stay", "reacts too slowly to stay"], "optB88-vdW": ["reacts too slowly to stay", "reacts too slowly to stay", "reacts too slowly to stay"], "HSE06-D3(BJ)": ["reacts too slowly to stay", "reacts too slowly to stay", "reacts too slowly to stay"], "ωB97M-V": ["reacts too slowly to stay", "reacts too slowly to stay", "reacts too slowly to stay"]}}, "log10_of_the_precursor's_uptake_on_Ru(0001)_over_that_on_SiOCH": {"without the inhibitor": {"r²SCAN+rVV10": ["14.6 to 15.6", "13.1 to 15.1", "12.0 to 13.5"], "rev-vdW-DF2": ["15.1 to 17.6", "13.5 to 15.3", "12.4 to 13.7"], "optB88-vdW": ["11.7 to 13.3", "10.7 to 12.6", "10.0 to 11.4"], "spread": [4.3, 2.8, 2.4]}}, "at_250_C": {"the inhibitor": "By r²SCAN+rVV10, on Ru(0001) the inhibitor stays unless it decomposes, and on SiOCH it reacts too slowly to stay. On Ru(0001) no rate is given for the layer's loss by heat or H₂. On SiOCH the inhibitor would react in about 10^4.7 s, so a longer dose or a slightly lower barrier would leave some of it. On SiOCH the inhibitor's own barrier is rough, as its top is no saddle. The film's own surface is like Ru(0001), so in this model further doses of the inhibitor would fare on the film as they do there.", "without the inhibitor": "By r²SCAN+rVV10, on Ru(0001) the precursor binds by 4.2 eV and stays, and is assumed to be taken up at every collision, which is an upper limit, as any barrier on its way in is left out. On SiOCH the precursor is taken up by reacting (Ru(chd)(CO)₃ → Ru(chd)(CO)₂* + CO), at under 10^-10 s⁻¹, or at about 10^-9 s⁻¹ if the product of another path (O–H* + Ru(chd)(CO)₃ → O–Ru(CO)₃(chd·H)*), which can fall back, is used up at once. Its calculated uptake is at least tenfold faster on Ru(0001) by all 3 methods."}}}